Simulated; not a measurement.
{"formula": "AgCd3Cl8", "space_group": "C2/m", "property": "effective masses", "method": {"name": "r²SCAN+rVV10 without spin–orbit coupling or phonons, as the bare bands' conductivity masses, averaged over each edge's carriers at 300 K", "program": "Our DFT code and BoltzTraP2 26.3.1", "known_error": "We have no test on magnets, whose masses depend strongly on the functional."}, "notes": ["A carrier's mass is the harmonic mean over directions.", "The distance to the next band is the least at one k-point, among the states within 0.1 eV of the edge.", "The moments are held in their order, which a real crystal may have lost at 300 K. Another order, even of nearly the same energy, can halve or double a heavy mass.", "Values are capped at 50 mₑ. A heavier mass is only rough, and the interpolation's noise can make it far too light.", "The remaining notes are on the crystal's structure and ground state.", "Without a U, the gap in r²SCAN+rVV10 of a compound with moments on an open d shell can be several times too narrow.", "r²SCAN+rVV10 can choose the wrong magnetic order, or give one to a crystal that really has none."], "caution": "Some of these results are doubtful; see the notes after them.", "values": {"electron_mass_mₑ": 2.2, "electron_masses_by_direction_mₑ": {"normal to the bc plane": 1.6, "along b": 2.6, "along c": 3.0}, "electron_mass_within_layers_mₑ": 2.2, "electron_density_of_states_mass_mₑ": 1.7, "effective_density_of_conduction_states_at_300_K_per_cm3": 5.4e+19, "distance_to_the_next_conduction_band_of_its_spin_eV": 3.38, "hole_mass_mₑ": 2.1, "hole_masses_by_direction_mₑ": {"along b": 1.3, "along c": 1.5, "normal to the bc plane": "over 50"}, "hole_mass_within_layers_mₑ": 1.9, "hole_density_of_states_mass_mₑ": 2.9, "effective_density_of_valence_states_at_300_K_per_cm3": 1.3e+20, "distance_to_the_next_valence_band_of_its_spin_eV": 0.19}, "structure": {"cell": {"a": 12.183, "b": 7.75, "c": 7.354, "beta": 122.83}, "sites": [["Ag", "2a", 0, 0, 0], ["Cd", "2b", 0, 0.5, 0], ["Cd", "4f", 0.25, 0.25, 0.5], ["Cl", "4i", 0.2384, 0, 0.2337], ["Cl", "4i", 0.2435, 0, 0.7356], ["Cl", "8j", -0.0019, 0.2567, 0.2473]], "relaxed_in": "r²SCAN+rVV10", "starting_structure": "a calculated one from the Alexandria database"}, "ground_state": {"method": "r²SCAN+rVV10", "program": "our DFT code", "energy_above_hull_meV_per_atom": 18, "magnetic_order": "antiferromagnetic"}, "repeats": [{"of": "a calculation of effective masses", "report": ["Carrier masses, on the structure that our DFT code relaxed, by BoltzTraP2 on VASP's bands in r²SCAN+rVV10 without spin–orbit coupling, whose gap is 0.20 eV. They are averaged over the carriers in all of a band edge's valleys at 300 K, with one relaxation time.", "Electrons: 1.61 mₑ normal to the bc plane, 2.63 along b and 2.98 along c, with a harmonic mean of 2.25. Within the layers the mass runs from 1.97 mₑ at 19° from the normal to the ab plane to 2.63 along b, with a harmonic mean of 2.25. Their density-of-states mass, with all bands and valleys, is 1.69 mₑ. At the edge's own wavevector, the next band of its spin lies 4.02 eV higher. Among the states within 0.1 eV of the edge, that vertical distance falls to about 3.37 eV.", "Holes: 1.29 mₑ along b, 1.54 along c and over 170 normal to the bc plane, with a harmonic mean of 2.10. Within the layers the mass runs from 1.29 mₑ along b to 3.94 at 19° from the normal to the ab plane, with a harmonic mean of 1.95. Their density-of-states mass, with all bands and valleys, is 2.93 mₑ. At the edge's own wavevector, the next band of its spin lies 0.21 eV lower. Among the states within 0.1 eV of the edge, that vertical distance falls to about 0.19 eV.", "A mass over 50 mₑ is only rough, and the interpolation's noise can make it far too light.", "The magnetic cell is twice as large as the crystal's primitive cell. That folds the bands, so the next band can be the same one, brought from another wavevector.", "Each run chooses its own uniform k-mesh, which here has 96 points, so part of any difference from another run may be the mesh's."], "run_times": {"this_calculation": ["BoltzTraP2, band interpolation and Boltzmann transport (24 atoms, 8 bands, 419 irreducible k-points): 7 s on 4 vCPUs (AMD EPYC)."]}}], "notes_on_the_results": {"notes": ["Holes: 1.29 mₑ along b, 1.54 along c and over 160 normal to the bc plane, with a harmonic mean of 2.10. Within the layers the mass runs from 1.29 mₑ along b to 3.94 at 19° from the normal to the ab plane, with a harmonic mean of 1.95. Their density-of-states mass, with all bands and valleys, is 2.93 mₑ. At the edge's own wavevector, the next band of its spin lies 0.21 eV lower. Among the states within 0.1 eV of the edge, that vertical distance falls to about 0.19 eV.", "The gap of these bands, 0.19 eV, is well under HSE06's, 1.09, so their edges may be other states than the real ones, or have other shapes.", "The magnetic cell is twice as large as the crystal's primitive cell. That folds the bands, so the next band can be the same one, brought from another wavevector."]}, "run_times": {"this_property": ["Our DFT code, r²SCAN+rVV10 single point with band energies, 5 runs (24 atoms, 168 k-points, spin-polarised): from 82 s (bands at 320 k-points) to 4.0 min (bands at 201 k-points) on 16 vCPUs, summing to 11 min.", "BoltzTraP2, band interpolation and Boltzmann transport (24 atoms, 8 bands, 419 irreducible k-points): 5 s on 4 vCPUs (AMD EPYC).", "Together these used 3.0 vCPU-hours."]}}